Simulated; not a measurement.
{"formula": "Sm2Be2GeO7", "space_group": "P-42_1m", "property": "dielectric response", "method": {"name": "r²SCAN perturbation theory, at 0 K", "program": "our DFT code", "known_error": "In our tests against measurements, in r²SCAN, electronic permittivities of main-group and closed-shell compounds were typically 4% too high (65 crystals), and static ones under 20 were 4% off (85, mostly measured at room temperature); in oxides with 4f in the core, three electronic ones were within 7% and four static ones under 30 were 1 to 22% off."}, "notes": ["The indices and the reflectance, at normal incidence, hold well below the gap and above the vibrations, and the polarisability is by Clausius and Mossotti's relation. A single permittivity is a mean over directions, and the single index and the reflectance follow from the mean electronic permittivity. The principal indices are listed lowest first, and the birefringence is their spread.", "Tensors have x along a and y in the plane of a and b, and a Born tensor is that of the atom at its site's listed position, with a row for each direction of the field. An element's sites are numbered in the structure's order.", "The listed frequencies are harmonic, at Γ and transverse, with each degenerate set given once. Stability away from Γ wasn't calculated.", "The static permittivity is for a cell that keeps its shape, so it leaves out any part from a piezoelectric strain.", "The remaining notes are on the crystal's structure and ground state.", "Sm is calculated as trivalent, with its 4f electrons held in the core, so their moment and levels are left out. Its PAW file is pslibrary's, regenerated with an added f projector that was set by agreement with VASP.", "Sm's empty 4f level may really lie below the conduction band, and narrow the gap.", "The gap in r²SCAN is usually too narrow, unless a real 4f level lies inside it."], "structure": {"cell": {"a": 7.504, "c": 4.849}, "sites": [["Sm", "4e", 0.1589, 0.6589, 0.4955], ["Be", "4e", 0.3659, 0.8659, 0.0434], ["Ge", "2a", 0, 0, 0], ["O", "2c", 0, 0.5, 0.8239], ["O", "4e", 0.358, 0.858, 0.7183], ["O", "8f", 0.0789, 0.1724, 0.7911]], "relaxed_in": "r²SCAN", "starting_structure": "a measured one from the Crystallography Open Database"}, "values": {"static_permittivity": 11.3, "electronic_permittivity": 3.6, "ionic_permittivity": 7.75, "refractive_index": 1.9, "principal_refractive_indices": [1.867, 1.912, 1.912], "birefringence": 0.045, "reflectance_below_the_gap": 0.096, "electronic_polarisability_Å3_per_formula_unit": 15.1, "static_permittivity_tensor": [[12.3, 0, 0], [0, 12.3, 0], [0, 0, 9.52]], "electronic_permittivity_tensor": [[3.66, 0, 0], [0, 3.66, 0], [0, 0, 3.49]], "born_charges_e": [{"site": "Sm", "mean": 3.83, "tensor": [[3.96, 0.4, -0.06], [0.4, 3.96, -0.06], [-0.29, -0.29, 3.57]]}, {"site": "Be", "mean": 1.83, "tensor": [[1.71, -0.05, -0.02], [-0.05, 1.71, -0.02], [0.15, 0.15, 2.06]]}, {"site": "Ge", "mean": 3.41, "tensor": [[3.43, 0.12, 0], [-0.12, 3.43, 0], [0, 0, 3.37]]}, {"site": "O1", "mean": -2.18, "tensor": [[-2.16, 0.05, 0], [0.05, -2.16, 0], [0, 0, -2.21]]}, {"site": "O2", "mean": -2.24, "tensor": [[-2.19, -0.26, -0.01], [-0.26, -2.19, -0.01], [-0.02, -0.02, -2.32]]}, {"site": "O3", "mean": -2.02, "tensor": [[-1.96, -0.21, 0.26], [-0.13, -2.15, 0.21], [0.24, 0.29, -1.95]]}], "infrared_active_frequencies_cm-1": [95, 136, 175, 194, 202, 217, 256, 280, 295, 308, 321, 353, 385, 391, 439, 463, 487, 507, 560, 620, 642, 754, 759, 766, 804, 825, 906, 967], "permittivity_that_each_adds": [0.33, 0.25, 1.19, 0.65, 0.16, 0.12, 1.72, 0.0, 0.4, 0.77, 0.02, 0.57, 0.06, 0.06, 0.0, 0.05, 0.02, 0.02, 0.51, 0.01, 0.16, 0.18, 0.07, 0.13, 0.05, 0.01, 0.2, 0.06], "other_optical_frequencies_cm-1": [98, 114, 130, 156, 182, 250, 261, 288, 297, 315, 341, 350, 448, 461, 471, 579, 609, 623, 736, 757, 832, 835, 896], "highest_polar_longitudinal_frequency_cm-1": 1014}, "ground_state": {"method": "r²SCAN", "program": "our DFT code", "energy_above_hull_meV_per_atom": 0, "magnetic_order_without_4f_moments": "none"}, "notes_on_the_results": {"notes": ["Of the 7.75 that the ions add to the mean permittivity, 1.72 comes from the vibration at 256 cm⁻¹ (kinetic energy 79% O), 1.19 from that at 175 cm⁻¹ (42% Sm, 30% Ge and 24% O) and 0.77 from that at 308 cm⁻¹ (57% O, 23% Ge and 12% Be). The lowest vibration that adds 0.1 or more is at 95 cm⁻¹ (84% Sm and 11% O), and adds 0.33. The polar vibrations' mean frequency, weighted by what each adds and taken over inverse squares, is 220 cm⁻¹.", "The lowest optical vibration's kinetic energy is 84% Sm and 11% O, and the highest one's 50% O and 49% Be."]}, "run_times": {"this_property": ["Our DFT code, r²SCAN DFPT Γ-point phonons, permittivity and Born charges with their ground state (24 atoms, 45 k-points, 96-point k-mesh for the field's response in a reduced basis): 6.8 min on 16 vCPUs (AMD EPYC)."]}}